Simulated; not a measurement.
{"formula": "Er2Pd2In", "space_group": "P4/mbm", "property": "Bader charges", "method": {"name": "r²SCAN, with Bader's analysis of the density", "program": "our DFT code", "known_error": "In our tests on ten compounds of lanthanides with 4f in the core, our DFT code's charge on the lanthanide was 0.03 to 0.08 e higher than VASP's, and no other element's differed by more."}, "notes": ["A Bader charge is not an oxidation state: in a salt it's usually smaller, and in an alloy it also counts how the atoms share the space.", "Our own script averages the atoms' charges, and gives any maximum of the density on a bond between two like atoms of a non-metal or metalloid to those atoms.", "Electrons between the atoms, as in an electride, count as an atom's unless the density has a maximum there.", "The remaining notes are on the crystal's structure and ground state.", "Er is calculated as trivalent, with its 4f electrons held in the core, so their moment and levels are left out. Its PAW file is pslibrary's, regenerated with an added f projector that was set by agreement with VASP."], "caution": "The crystal's structure or ground state is in some doubt; see the notes after the results.", "structure": {"cell": {"a": 7.67, "c": 3.606}, "sites": [["Er", "4g", 0.1731, 0.6731, 0], ["Pd", "4h", 0.372, 0.872, 0.5], ["In", "2b", 0, 0, 0.5]], "relaxed_in": "r²SCAN", "starting_structure": "a calculated one from the Materials Project"}, "values": {"mean_charges_e": {"Er": 1.59, "Pd": -1.35, "In": -0.48}, "mean_basin_volumes_Å3": {"Er": 15.9, "Pd": 23.9, "In": 26.6}}, "ground_state": {"method": "r²SCAN", "program": "our DFT code", "energy_above_hull_meV_per_atom": 0, "magnetic_order_without_4f_moments": "none"}, "notes_on_the_results": {"notes": ["The remaining notes are on the crystal's structure and ground state.", "Learned potentials relaxed some other structures of this formula and put them higher, and DFT didn't calculate them, so one may still be lower."]}, "run_times": {"this_property": ["Our DFT code, r²SCAN single point with Bader charges (10 atoms, 400 k-points): 31 s on 4 vCPUs (AMD EPYC)."]}}